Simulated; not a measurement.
{"step": "Ir(C2H4)2(acac)* → Ir(C2H4)2* + acac*", "covered_by": "O*, 14 in the cell, or 7.7 a nm²", "abbreviations": {"acac": "acetylacetonate, C5H7O2"}, "face": "Ir(211)", "about": "Part of a network of reactions for the thermal atomic layer deposition of Ir on itself. The slab was cut from the crystal at rev-vdW-DF2's lattice (a = 3.859 Å), and is 8.5 Å thick, with its lowest 50% of atoms held. It has (111) terraces three atoms wide, between (100) steps. In rev-vdW-DF2's tests of this slab with Cl, CO and an adatom, a finer k-mesh than the energies' moved an energy of adsorption by up to 0.008 eV (0.4%), a wider cell (where the site was the same) by 0.009 eV (0.5%), and more held layers by 0.02 eV (1.2%), where the percentages are of those energies' mean size.", "method": "Plane-wave PAW DFT in our DFT code. rev-vdW-DF2 made the structures and vibrations, from starts that learned potentials proposed, and r²SCAN+rVV10, optB88-vdW and RPBE are single points on those structures. optB88-vdW is close kin to rev-vdW-DF2, so their agreement shows little. RPBE has no dispersion, so it binds large fragments too weakly, to the slab and to each other. A star marks what is adsorbed. Energies are electronic, with no zero-point energy unless they say so. PET-MAD ran with D3 dispersion. The slab is Ir120, with its lowest 60 atoms held, in a cell of 1.82 nm² by 25 Å, with a dipole correction. Its k-mesh is 2×2 shifted for structures and 2×2 shifted for energies, which are extrapolated from a Gaussian smearing of 0.2 eV. Each energy had a search for lower electronic states. rev-vdW-DF2's also tested for a magnet, and the other methods have spin only where it found one. In a bond or a structure the slab's atoms are marked (s) and the layer's (l), and z is from the slab's highest atom under the layer alone. Atoms count as bonded within 1.22 times the sum of their covalent radii plus 0.1 Å, and hollows of different stacking aren't told apart. Wavenumbers are with the slab held still, so by the reduced mass the stretch of a bond to one of its atoms is too low, by up to about half where that atom is much the lighter. The layer is held still too, so the stretch of a heavy atom's bond to one of its light atoms can be several times too low. The layer's copies are spectators, and whatever the equation names is added to them. Every structure has that same count, which stay whole on the slab but are arranged anew, and its energy is taken against the layer alone, as its own search arranged it, which needn't be the lowest way. What is added can squeeze the spectators into the rest of a small cell, which can cost more than on a wide face at this coverage. Only a metal atom that is added, bare or in a complex, may bond to spectators, and not if one of its ligands is their like. Any other bond to one counts as another species, and so as another step. Whether such a layer would form, or last at a process's temperature, isn't tested here. Each reactant and product is at its lowest found, in a cell of its own with the whole layer. But Ir(C2H4)2(acac)* was sought by landing the free molecule, so a lower form may lie behind a barrier. A path may pass through such a form, and the values still count from the given one.", "the_layer_alone_in_rev-vdW-DF2": {"copies_by_their_bonds": {"O to 2 Ir": 10, "O to 3 Ir": 4}}, "search": "The learned potential PET-MAD began 32 scans, tried tops in 96 further arrangements of the spectators, and refined the lowest. DFT tried 3 of its lowest paths, and a lower one may exist. Moves between sites, of the spectators too, are taken to be faster than the step.", "known_errors": ["Against 15 barriers of small molecules on Ru, Rh, Ir and NiAl, derived from measurements (three are those of functionals that match molecular beams, one of them RPBE), the mean absolute error was 0.41 eV (46% of the mean size) in rev-vdW-DF2, 0.50 (55%) in r²SCAN+rVV10, 0.35 (39%) in optB88-vdW and 0.16 (18%) in RPBE. On average rev-vdW-DF2 put the 7 from the gas 0.56 eV (77%) too low, the 5 splittings on the surface 0.29 eV (31%) too low and the 3 recombinations 0.28 eV (22%) too high. In rev-vdW-DF2, 29 differences between them of over 0.2 eV (0.87 on average) were 58% off, and 86% had the right sign. So rev-vdW-DF2 missed our pass mark (0.2 eV and 25%, with differences under 50% off and 85% right in sign). RPBE met it. Trends between faces are barely tested. No measured case had a halogen, a precursor or a large ligand, or was on Mo or a silicide.", "In all 26 whole reactions that were checked against tabulated enthalpies (of metal halides, carbonyls and RuO₄), all four methods put the way from the gaseous precursor to the film too far uphill, by a mean 1.6 to 1.9 eV a molecule (47% to 57% of the mean size). Their spread doesn't show this error, and how it's shared among the steps is unknown.", "That check is of clean faces. Among spectators only two values were checked, water's binding among O on Ru and CO's barrier to burning among O on Rh (with 0.44 of a layer, against the measured 0.5), and the mean absolute error was 0.18 eV (20% of the mean size) in rev-vdW-DF2, 0.33 (37%) in r²SCAN+rVV10, 0.18 (21%) in optB88-vdW and 0.27 (30%) in RPBE. These are too few for a pass.", "A lower arrangement may exist. A fragment that is no step's reactant has seldom had such a start.", "Of 161 random states and tops on covered faces, a search twice as long from another seed found one lower by over 0.1 eV for 29 (18%), by 1.12 eV at most, and only a higher one for 25. It found one for 1 of the 2 that had none.", "In 14 random cases with no spin in the narrower cells, VASP's r²SCAN+rVV10 gave the saddles' heights over their two ends within 0.008 eV of this program's on average (1.0% of their mean size), and 0.04 eV at worst."], "outcome": "On the lowest proposed path DFT couldn't converge this step's saddle, so the barrier is only an estimate, which may be too high or too low. The top is no stationary point: DFT relaxed it with its reacting coordinates held where PET-MAD's path was highest, and with springs on any other bond within the adsorbate that was about to part. Its distances from the slab were held too, as a first relaxation slid away from that point or was otherwise unsound. ", "top_above_the_free_molecule_eV": {"clean": {"rev-vdW-DF2": -3.16, "r²SCAN+rVV10": -3.75, "optB88-vdW": -3.17, "RPBE": -0.71}}, "entrance": "PET-MAD pressed the molecule through the layer onto the slab and lifted it off in several ways, and DFT relaxed only the highest point of the lowest one or two, with the height of its centre held and springs that keep its bonds from stretching far, which can raise it. A point whose layer then moved by over 0.8 Å is passed over, so the easiest way in may be lower. It lay 3.6 Å from the slab, and at -0.93 eV against the free molecule in rev-vdW-DF2. So no clear barrier over the gas was seen, but the potential may hide one further in. The layer moved by up to 0.4 Å in that relaxation, so a point further in may lie higher.", "in_rev-vdW-DF2": {"apart": {"Ir(C2H4)2(acac)*": "Ir to 1 Ir; Ir to a spectator's O"}, "at_the_top": {"bonds_to_the_slab_Å": {"Ir1–Ir(s)": [2.56, 2.61, 2.64], "C20–Ir(s)": [2.16], "C22–Ir(s)": [2.19], "O27–Ir(s)": [2.04]}, "own_bonds_Å": {"Ir1–C2": 2.14, "Ir1–C5": 2.2, "C2–C5": 1.41, "Ir1–C8": 2.14, "Ir1–C11": 2.16, "C8–C11": 1.42, "C14–C18": 1.5, "C18–O19": 1.27, "C18–C20": 1.46, "C20–C22": 1.48, "C22–C23": 1.51, "C22–O27": 1.33}, "bader_charge_e": 0.12, "bader_charges_e": {"Ir1": 0.42, "C2": -0.09, "C5": -0.07, "C8": -0.09, "C11": -0.07, "C14": -0.01, "C18": 0.84, "O19": -1.08, "C20": -0.14, "C22": 0.58, "C23": 0.03, "O27": -0.99}, "work_function_eV": {"the_layer_alone": 6.82, "with_it": 5.4}, "wavenumbers_cm-1": "137i 39 53 64 78 86 103 106 112 119 134 152 164 177 187 199 216 270 295 327 362 370 390 423 471 473 493 553 580 614 673 735 790 807 811 884 885 895 919 952 957 969 981 983 990 996 998 1148 1168 1170 1175 1179 1212 1218 1323 1349 1352 1396 1404 1405 1408 1414 1426 1464 1470 1483 2919 2933 2982 3010 3014 3015 3031 3034 3041 3053 3058 3095 3105 3118 3123", "to_the_nearest_spectators_Å": ["H4–O(l) 2.15", "H6–O(l) 2.36", "H25–O(l) 2.37"]}}, "notes": ["Where a top lies below the reactants or the products, the barrier is only the rise to the higher of those.", "In RPBE the reactant lies above the free molecule at this structure, so barriers and rates from that state mean little there."], "doubts": ["Some of these results are doubtful; see the notes after them."], "notes_on_the_results": {"doubts": ["On PET-MAD 16 of 112 starts of Ir(C2H4)2(acac)* on the clean face broke up, so it may split as it lands. Its state is only the lowest that stayed whole."]}, "run_times": ["a search for a fragment's layers with the learned potential PET-MAD (158 atoms): 4,424 s on 16 vCPUs (AMD EPYC).", "anneals by molecular dynamics, and relaxations with a learned potential, and not DFT (134 atoms): 85 s on one shared H100.", "relaxations with a learned potential, and not DFT (134 atoms): 1 s on one shared H100.", "rev-vdW-DF2 relaxation of a slab in our DFT code, 4 runs (134 atoms): 183 to 268 s each on 16 vCPUs (AMD EPYC, Intel Xeon).", "rev-vdW-DF2 single point on a slab in our DFT code, with a search for lower electronic states, 3 runs (134 to 161 atoms): 117 to 732 s each on 16 vCPUs (AMD EPYC, Intel Xeon).", "a search for a fragment's poses with the learned potential PET-MAD (147 atoms): 2,318 s on 16 vCPUs (AMD EPYC).", "a search for a step's saddles with the learned potential PET-MAD, 2 runs (147 to 161 atoms): 3,920 to 3,933 s each on 16 vCPUs (AMD EPYC).", "a search for a fragment's poses among spectators with the learned potential PET-MAD (161 atoms): 1,861 s on 16 vCPUs (AMD EPYC).", "rev-vdW-DF2 search for a saddle and its ends in our DFT code, with the learned potential PET-MAD choosing the steps (161 atoms): 23,173 s on 16 vCPUs (Intel Xeon).", "r²SCAN+rVV10 single point on a slab in our DFT code, with a search for lower electronic states, 2 runs (134 to 161 atoms): 521 to 1,051 s each on 16 vCPUs (Intel Xeon).", "optB88-vdW single point on a slab in our DFT code, with a search for lower electronic states, 2 runs (134 to 161 atoms): 153 to 183 s each on 16 vCPUs (Intel Xeon).", "RPBE single point on a slab in our DFT code, with a search for lower electronic states, 2 runs (134 to 161 atoms): 170 to 265 s each on 16 vCPUs (Intel Xeon).", "rev-vdW-DF2 relaxation of a held top in our DFT code, with the learned potential PET-MAD choosing the steps (161 atoms): 795 s on 16 vCPUs (Intel Xeon).", "rev-vdW-DF2 force constants of an adsorbate by finite differences in our DFT code, 5 runs (161 atoms): 1,969 to 2,303 s each on 16 vCPUs (Intel Xeon)."]}